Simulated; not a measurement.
{"formula": "HgZnSe2", "space_group": "I-42d", "property": "point defect", "of": {"defect": "Se vacancy"}, "method": {"name": "DD-RSH-CAM supercell at one k-point, with the atoms held where r²SCAN+rVV10 left them after a search in PBEsol, and corrected for its size", "program": "VASP 6.6.1, with our DFT code for the band gap and the permittivities, and pydefect 0.10.1 for the correction", "known_error": "Seven anion vacancies' levels were 0.2 eV from measured ones on average."}, "caution": "Some of these results are doubtful; see the notes after them.", "structure": {"cell": {"a": 5.914, "c": 11.631}, "sites": [["Hg", "4a", 0, 0, 0], ["Zn", "4b", 0, 0, 0.5], ["Se", "8d", 0.2815, 0.25, 0.125]], "relaxed_in": "r²SCAN+rVV10", "starting_structure": "a calculated one from the Alexandria database"}, "values": {"host_band_gap_eV": 1.36, "stable_charges": [2, 0], "transition_levels": [{"charges": "+2/0", "above_valence_band_eV": 0.89, "below_conduction_band_eV": 0.47}]}, "ground_state": {"method": "r²SCAN+rVV10", "program": "our DFT code", "energy_above_hull_meV_per_atom": 17, "magnetic_order": "none"}, "notes_on_the_results": {"notes": ["Those differ slightly, which adds to the error of any difference between the runs, and can by itself fail a check.", "Charges from +2 to −2 were calculated, in a supercell of 48 atoms whose images lie 11.0 Å apart. There, at one mean-value k-point, away from Γ, VASP relaxed 14 defect structures with PBEsol, and then, with r²SCAN+rVV10, the best at each charge that the defect held. A relaxation stops, often at its first step in the second functional, once it is predicted to gain under 4 meV more in the first or 8 meV in the second, and that gain is counted. One that runs out of steps may have up to 50 meV left. The size correction (after Kumagai and Oba) uses a static permittivity of 14.5 to 17.3 by axis, from our DFT code's perturbation theory with r²SCAN. That functional gives this crystal a direct gap of only 0.48 eV, so the permittivity is a rough one, from a coarse k-mesh that avoids the points of high symmetry.", "VASP then ran DD-RSH-CAM on five of the defect's structures and on the perfect cell, with the atoms held. Those are the states that were stable in r²SCAN or might become so, and the hybrid hasn't tested any other charge. The valence-band top is the perfect cell's highest level, moved by r²SCAN's step from its k-point to the true top, and the gap of 1.4 eV is DD-RSH-CAM's by our DFT code. These values leave out spin–orbit coupling, which narrows the ground state's gap by 0.08 eV. DD-RSH-CAM's share of exact exchange falls from 100% at short range to 11% at long range, which is the inverse of the crystal's electronic permittivity, and is half way between at 0.4 Å.", "As the Fermi level rises through the gap, the defect's charge goes from +2 to 0. (+2/0) lies 0.89 eV above the valence-band top and 0.47 eV below the conduction-band bottom. It takes more than one electron at once (negative U), and there the charge +1 lies 0.45 eV higher by a hydrogen-like estimate. No negative state was found to be stable in the gap.", "Counting from the valence-band top, the study from r²SCAN+rVV10's energies, in HSE06's gap of 1.0 eV, has (+2/0) at 0.50 eV. That puts (+2/0) 0.51 eV below HSE06's conduction-band bottom.", "At a charge of +2, its 2 nearest Zn (at first 2.44 Å away) move about 0.6 Å outwards, and its 2 nearest Hg (at first 2.66 Å away) move about 0.6 Å outwards. At a charge of 0, its 2 nearest Zn (at first 2.44 Å away) move about 0.5 Å outwards, and its 2 nearest Hg (at first 2.66 Å away) move about 0.85 Å inwards.", "The remaining notes are on the crystal's structure and ground state.", "Only estimates put some other structures of this formula higher, so one may still be lower. They rest partly on a stored DFT result in our DFT code's r²SCAN, shifted by a fit to the scale of our DFT code's r²SCAN+rVV10, and partly on a structure that a learned potential relaxed, and DFT didn't.", "In r²SCAN+rVV10, a gap as narrow as this crystal's is often half the real one, or less."]}, "run_times": {"this_property": ["Our DFT code, r²SCAN DFPT permittivity and Born charges with their ground state (8 atoms, 200 k-points, further k-points of its own for the field's response): 44 s on 16 vCPUs (AMD EPYC).", "Our DFT code, RPA@r²SCAN dielectric matrix at one q-point with its ground state (8 atoms, 4 k-points, 848 empty bands, 150 eV screening cutoff): 35 s on 16 vCPUs (Intel Xeon).", "Our DFT code, DD-RSH-CAM single point (8 atoms, 75 k-points): 1.7 min on 16 vCPUs (Intel Xeon).", "Our DFT code, r²SCAN single point, 2 runs (8 atoms): 8 s (75 k-points) and 15 s (200 k-points) on 4 vCPUs (AMD EPYC).", "Our DFT code, r²SCAN single point with band energies, 2 runs (8 atoms, 147 k-points): 8 s (bands at 3 k-points) and 23 s (bands at 70 k-points) on 4 vCPUs (AMD EPYC).", "Our DFT code, HSE06 single point (8 atoms, 75 k-points): 44 s on 16 vCPUs (Intel Xeon).", "Our DFT code, r²SCAN single point with band energies (8 atoms, 5×5×5 k-mesh, bands at 4 k-points): 14 s on 4 vCPUs (Intel Xeon).", "Our DFT code, r²SCAN DFPT permittivity and Born charges with their ground state (8 atoms, 75 k-points): 23 min on 4 vCPUs (Intel Xeon).", "Our DFT code, r²SCAN DFPT Γ-point phonons with their ground state (8 atoms, 75 k-points): 12 min on 16 vCPUs (Intel Xeon).", "pydefect, finite-size charge corrections, 18 runs: 2 to 5 s each on 4 vCPUs, summing to 42 s.", "Its runs, timed or not, include those on the perfect crystal, and the semilocal search for the defect's structures."]}}